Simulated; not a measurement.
{"formula": "Zr2Co2Pd", "space_group": "P4/mbm", "property": "magnetic ordering temperature, exchange couplings and magnons", "method": {"name": "r²SCAN linear response, with a classical Monte Carlo", "program": "The DFT code and UppASD 6.0.2"}, "notes": ["The spins are turned slightly, with all the electrons free to relax, and the energy is mapped on E = −Σ J e·e over pairs of unit vectors, so a positive J favours parallel spins.", "The Curie–Weiss temperature is much rougher than an ordering temperature, and can have the wrong sign where couplings compete.", "A coupling's neighbours are the number of such pairs that an atom of its first site has, on average.", "The remaining notes are on the crystal's structure and ground state.", "r²SCAN puts the magnetic metals Cr, Fe and Co too low in energy beside many of their compounds, so one that has been made can seem unstable, most of all where that element is among its competing phases.", "r²SCAN can give a metal moments that are too large, or that the real one lacks, and can choose the wrong order."], "caution": "Some of these results are doubtful; see the notes after them.", "structure": {"cell": {"a": 6.99, "c": 3.276}, "sites": [["Zr", "4g", 0.1797, 0.6797, 0], ["Co", "4h", 0.3814, 0.8814, 0.5], ["Pd", "2b", 0, 0, 0.5]], "relaxed_in": "r²SCAN", "starting_structure": "a calculated one from the Alexandria database"}, "values": {"neel_temperature_K": 436, "mean_field_temperature_K": 722, "curie_weiss_temperature_K": 572, "model_keeps_the_order": true, "magnon_bandwidth_meV": 961, "fastest_magnon_speed_km_per_s": 92, "mean_spins_with_what_they_induce_μB": {"Co": 0.71}, "chief_couplings": [{"pair": "Co–Co", "distance_Å": 2.35, "neighbours": 1, "spins": "parallel", "J_meV": 90.0}, {"pair": "Co–Co", "distance_Å": 3.28, "neighbours": 2, "spins": "parallel", "J_meV": 27.3}, {"pair": "Co–Co", "distance_Å": 3.95, "neighbours": 4, "spins": "opposed", "J_meV": 0.49}, {"pair": "Co–Co", "distance_Å": 4.03, "neighbours": 2, "spins": "parallel", "J_meV": -7.3}, {"pair": "Co–Co", "distance_Å": 5.13, "neighbours": 8, "spins": "opposed", "J_meV": -2.1}, {"pair": "Co–Co", "distance_Å": 5.58, "neighbours": 2, "spins": "parallel", "J_meV": 6.6}, {"pair": "Co–Co", "distance_Å": 6.55, "neighbours": 2, "spins": "parallel", "J_meV": 11.3}]}, "ground_state": {"method": "r²SCAN", "program": "dft", "energy_above_hull_meV_per_atom": 85, "magnetic_order": "antiferromagnetic", "kind_of_order_is_decided_in_this_method": false}, "notes_on_the_results": {"notes": ["With all its spins parallel, the crystal lies 1.7 meV per spin above this order in r²SCAN, which is far less than in the model. So its spins don't follow the model, and none of these values can be relied on.", "In this calculation it is a metal.", "All of one atom's couplings add up to: Co +187 meV. In such a sum each counts as positive where it favours this order. The model fades them out between 12 and 24 Å, and each sum is of the faded ones, though the chief couplings are given whole. In the model, parallel spins lie 19 meV per spin above this order, with the structure held.", "In the model this order is stable against every small turn, so no spiral, canting or other order lies lower.", "Moments this small change their size as they turn, which the model leaves out, so the temperatures may be wrong by a factor of two or more.", "The magnons are from linear spin-wave theory without anisotropy. The long waves' speed in the slowest direction couldn't be settled. The higher magnons would be broadened by the electrons' spin flips. The model holds these small moments at a fixed size, so its magnons may be far off.", "The response is on a k-mesh of 735 points, with a smearing of 0.1 eV.", "A metal's distant couplings converge slowly. In our test on 142 metals of up to 16 atoms, by the force theorem, a k-mesh 1.5 times as fine, with the couplings faded out by 36 Å, changed the mean-field temperature by a median 1%. It changed those stiffnesses and magnon speeds that we would give as values by a median 3%, and one in ten by over 14%, and it reversed the order's stability against small turns in 9 of the metals.", "The remaining notes are on the crystal's structure and ground state.", "The magnetic order is undecided, since the lowest states are too close to rank with confidence."]}, "run_times": {"this_property": ["r²SCAN single point (10 atoms, 90 k-points, spin-polarised, light settings): 17 s on 4 vCPUs (Intel Xeon).", "r²SCAN single point with exchange couplings (10 atoms, 735 k-points, spin-polarised): 8.0 min on 16 vCPUs (Intel Xeon).", "UppASD, classical Heisenberg Monte Carlo temperature scan with the model's ground state and spin waves (4 spins and 2,934 couplings per cell, supercells of some thousands of spins): 4.8 min on 4 vCPUs (AMD EPYC).", "Together these used 2.5 vCPU-hours."]}}